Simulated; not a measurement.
{"formula": "Co4PdGa5", "space_group": "P4/mmm", "property": "electric field gradients and quadrupole couplings", "method": {"name": "r²SCAN", "program": "our DFT code", "known_error": "In our tests on 74 crystals, none a known magnet or with a U, 83 quadrupole couplings lay typically 10% from the measured ones, but small ones can be far off, and in four salts with nearly degenerate d orbitals Fe's Mössbauer splittings were mostly 1.6 to 3 times too large."}, "notes": ["The gradients are for atoms at rest. Vzz is the tensor's principal value of largest size. A coupling is the size of eQVzz/h, for the isotope's tabulated quadrupole moment Q (Stone, IAEA, INDC(NDS)-0833, 2021). A site's number counts its element's sites in the structure's order.", "The gradient at Pd is what is left of large parts that cancel. In our repeats of gradients over 0.3 × 10²¹ V/m² that passed our other checks, our DFT code's and VASP's sizes differed by over a quarter at 3 of 36 sites of Pd and 12 of 55 of Pt.", "The gradients are those of the magnetic state, whose order, uneven filling of the orbitals or slight distortion can give a site a gradient or an asymmetry that the structure's symmetry forbids. Where it makes a site's atoms differ, the largest is given. An NQR line leaves out the hyperfine field of that order, which would split it.", "The remaining notes are on the crystal's structure and ground state.", "r²SCAN puts the magnetic metals Cr, Fe and Co too low in energy beside many of their compounds, so one that has been made can seem unstable, most of all where that element is among its competing phases.", "r²SCAN can give a metal moments that are too large, or that the real one lacks, and can choose the wrong order."], "caution": "Some of these results are doubtful; see the notes after them.", "values": {"sites": {"Co1": {"Vzz_1e21_V_per_m2": null}, "Co2": {"Vzz_1e21_V_per_m2": -2.78, "asymmetry": 0.0, "isotope": "59Co", "quadrupole_coupling_size_MHz": 28.2, "highest_NQR_line_MHz": 6.04}, "Pd": {"Vzz_1e21_V_per_m2": 1.67, "asymmetry": 0.0, "isotope": "105Pd", "quadrupole_coupling_size_MHz": 26.7, "highest_NQR_line_MHz": 8.01}, "Ga1": {"Vzz_1e21_V_per_m2": 0.81, "asymmetry": 0.0, "Vzz_axis": "along c", "isotope": "69Ga", "quadrupole_coupling_size_MHz": 3.37, "highest_NQR_line_MHz": 1.68}, "Ga2": {"Vzz_1e21_V_per_m2": 0.49, "asymmetry": 0.0, "Vzz_axis": "along c", "isotope": "69Ga", "quadrupole_coupling_size_MHz": 2.02, "highest_NQR_line_MHz": 1.01}, "Ga3": {"Vzz_1e21_V_per_m2": 0.84, "asymmetry": 0.0, "Vzz_axis": "along c (towards a neighbouring Ga)", "isotope": "69Ga", "quadrupole_coupling_size_MHz": 3.45, "highest_NQR_line_MHz": 1.73}}}, "structure": {"cell": {"a": 2.907, "c": 14.487}, "sites": [["Co", "2g", 0, 0, 0.2102], ["Co", "2g", 0, 0, 0.4041], ["Pd", "1a", 0, 0, 0], ["Ga", "1d", 0.5, 0.5, 0.5], ["Ga", "2h", 0.5, 0.5, 0.1162], ["Ga", "2h", 0.5, 0.5, 0.3074]], "relaxed_in": "r²SCAN", "starting_structure": "a calculated one from the Alexandria database"}, "ground_state": {"method": "r²SCAN", "program": "our DFT code", "energy_above_hull_meV_per_atom": 28, "magnetic_order": "antiferromagnetic"}, "notes_on_the_results": {"notes": ["In 10²¹ V/m², Vzz comes out as −0.21 (asymmetry 0.00) at Co1. That isn't given as a value, since it changes much with the k-points.", "By Löwdin's projections, Ga1's p orbital along the axis of Vzz holds 0.80 electrons, and the two across it 0.82 each on average; Ga2's p orbital along the axis of Vzz holds 0.78 electrons, and the two across it 0.79 each on average; Ga3's p orbital along the axis of Vzz holds 0.79 electrons, and the two across it 0.82 each on average. These counts move charge from anions to cations, so they compare only between sites with like neighbours, and to about 0.03 electron. In our tests an imbalance of under 0.2 electron followed the gradient poorly.", "At Co2 and Pd, a coarser mesh of k-points may change the gradient by up to a quarter, or by 0.04 × 10²¹ V/m² where it is small."]}, "run_times": {"this_property": ["Our DFT code, r²SCAN single point with electric field gradients, 2 runs (20 atoms, spin-polarised): 47 s (968 k-points) and 52 s (392 k-points) on 16 vCPUs.", "Our DFT code, r²SCAN single point (20 atoms, 392 k-points, spin-polarised): 41 s on 16 vCPUs (AMD EPYC).", "Together these used 37 vCPU-minutes."]}}